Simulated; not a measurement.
{"formula": "PdHfF6", "space_group": "P-31c", "property": "band gap", "method": {"name": "HSE06, without phonons or spin–orbit coupling", "program": "dft", "known_error": "In our one test on a magnet of a 4d or 5d metal HSE06's gap was about 2 eV wider than the measured one, and in 44 magnetic insulators of 3d metals it missed by 0.7 eV on average."}, "notes": ["Whether the gap is direct is judged in the zone of the magnetic cell, which is twice as large as the crystal's primitive cell and folds its bands.", "Excitations within a partly filled d shell can absorb light far below this gap.", "The remaining notes are on the crystal's structure and ground state.", "r²SCAN can choose the wrong magnetic order, or give one to a crystal that really has none."], "values": {"band_gap_eV": 4.43, "gap_type": "direct", "least_direct_gap_eV": 4.43, "band_gap_with_spin_orbit_eV": null}, "structure": {"cell": {"a": 5.16, "c": 10.009}, "sites": [["Pd", "2c", "1/3", "2/3", 0.25], ["Hf", "2b", 0, 0, 0], ["F", "12i", 0.0131, 0.3213, 0.1174]], "relaxed_in": "r²SCAN", "starting_structure": "a calculated one from the Alexandria database"}, "ground_state": {"method": "r²SCAN", "program": "dft", "energy_above_hull_meV_per_atom": 43, "band_gap_eV": 2.61, "band_gap_with_spin_orbit_eV": 2.51, "magnetic_order": "antiferromagnetic"}, "notes_on_the_results": {"notes": ["HSE06 with spin–orbit coupling isn't set up here for magnets. The change that the coupling makes in r²SCAN would leave a gap of 4.33 eV, but what it does to this partly filled shell there needn't hold in HSE06.", "The remaining notes are on the crystal's structure and ground state.", "Another structure of this formula, one built by analogy in space group R-3, lies 7 meV per atom below the crystal."]}, "run_times": {"this_property": ["HSE06 single point with band energies (32 atoms, 16 k-points, bands at 9 k-points, spin-polarised): 3.5 min on 16 vCPUs (AMD EPYC)."]}}